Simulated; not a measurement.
{"formula": "Fe3Ga2", "space_group": "C2/m", "property": "plasma frequency and Fermi velocity", "method": {"name": "r²SCAN", "program": "The DFT code and BoltzTraP2 26.3.1", "known_error": "In our tests on 28 metals, its plasma frequencies missed the measured ones by 13% in the median and were mostly too high, most of all in the magnets Fe and FeSn, at 1.7 and 2.6 times the measured."}, "notes": ["BoltzTraP2 interpolated the bands from 889 irreducible k-points. The sums over the Fermi surface are at 300 K, without spin–orbit coupling. The plasma frequency is Drude's, unscreened. All electrons are taken to have one mean free path λ, which isn't calculated. Correlations that make electrons heavier are left out.", "These are the figures of the magnetic order that is given, and can change much with that order.", "The remaining notes are on the crystal's structure and ground state.", "r²SCAN puts the magnetic metals Cr, Fe and Co too low in energy beside many of their compounds, so one that has been made can seem unstable, most of all where that element is among its competing phases.", "r²SCAN can give a metal moments that are too large, or that the real one lacks, and can choose the wrong order."], "values": {"plasma_frequency_eV": 6.2, "rms_fermi_velocity_1e5_m_per_s": 6.2, "resistivity_times_mean_free_path_1e-16_ohm_m2": 10.2, "lowest_plasma_frequency_eV": 5.55, "highest_plasma_frequency_eV": 6.57, "resistivity_times_mean_free_path_along_best_axis_1e-16_ohm_m2": 9.35, "resistivity_times_mean_free_path_along_worst_axis_1e-16_ohm_m2": 11.6, "spin_polarisation_of_current_percent": 71}, "structure": {"cell": {"a": 7.305, "b": 4.042, "c": 5.012, "beta": 121.11}, "sites": [["Fe", "2a", 0, 0, 0], ["Fe", "4i", 0.1906, 0, 0.5734], ["Ga", "4i", 0.4008, 0, 0.1982]], "relaxed_in": "r²SCAN", "starting_structure": "a calculated one from the Alexandria database"}, "ground_state": {"method": "r²SCAN", "program": "dft", "energy_above_hull_meV_per_atom": 46, "magnetic_order": "ferromagnetic"}, "notes_on_the_results": {"notes": ["The plasma frequency is 6.57 eV at 3° from a, 6.42 along b and 5.55 at 3° from the normal to the ab plane, with a root mean square of 6.20.", "The resistivity times λ is 9.35 × 10⁻¹⁶ Ω m² at 12° from a, 9.97 along b and 11.6 at 12° from the normal to the ab plane, with a harmonic mean of 10.2.", "The mean plasma frequency is 5.72 eV for the majority spin and 2.38 eV for the minority spin, which add in squares. In these sums the two spins have 0.13 and 0.35 states per eV and atom, with root-mean-square velocities of 11.1 and 2.78 × 10⁵ m/s. With one relaxation time, the current's spin polarisation is 71%, in favour of the majority spin.", "The remaining notes are on the crystal's structure and ground state.", "The crystal's relaxation began in space group R-3m with 5 atoms in the primitive cell, and didn't keep that symmetry.", "The search for the ground state has two passes, and its times and messages cover both. That descent is used where it ends clearly lower. The competing phases had no such descent, so a magnetic one may have a lower state too, which would raise the crystal against it.", "The filling of the orbitals can lower the symmetry, and so split sites and k-points that would be equivalent. The space group, polarity and names of k-points here are those of the structure with any slight distortion averaged out."]}, "run_times": {"this_property": ["r²SCAN single point with band energies, 3 runs (5 atoms, 1,440 k-points, spin-polarised): from 51 s (bands at 320 k-points) to 74 s (bands at 889 k-points) on 4 vCPUs (Intel Xeon), summing to 3.0 min.", "BoltzTraP2, band interpolation and Boltzmann transport, 2 runs (5 atoms, 6 bands): 15 s (320 irreducible k-points) and 28 s (889 irreducible k-points) on 4 vCPUs (AMD EPYC).", "Together these used 15 vCPU-minutes."]}}